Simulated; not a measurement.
{"formula": "VS", "space_group": "P6_3/mmc", "property": "lattice thermal conductivity", "of": {"temperature_K": 300}, "method": {"name": "the phonons' Boltzmann equation with three-phonon, four-phonon and isotope scattering but none by spins, and wave-like tunnelling between branches, on forces from r²SCAN", "program": "The DFT code, phono3py 4.13 and FourPhonon 1.3, with our own scripts for the force constants", "known_error": "In our test of r²SCAN near 300 K on 44 crystals that are bonded in three dimensions, it lay typically 13% above single crystals' measured values and 50% above polycrystals', and one in ten was off by a factor of 2. None of those was a metal or a magnet, or held hydrogen."}, "notes": ["The conductivity is a mean over directions, for the perfect lattice as it is at 0 K, whether or not that survives to this temperature.", "The force constants were fitted to the forces in 32 randomly displaced supercells, with Born charges found by perturbation theory with PBEsol+U, on the crystal as relaxed in that.", "The strongest bonds set the cubic forces' share, which says little of a loosely held atom.", "The carriers' medians are weighted by the heat that each mode carries, and that of the free path needn't be the product of the other two. These medians follow whichever modes still carry the heat, so more scattering can raise them.", "Branches are counted from the lowest at each wavevector.", "The phonons' mesh has 3,971 wavevectors, and a listed mode's share of the heat is that of all its equivalent wavevectors together. The modes nearest Γ also stand for the longer waves that the mesh misses, so their shares, and those of the lowest frequencies, depend on the mesh.", "Tunnelling between branches is in the conductivity, and is left out of the shares of the heat and of the medians. Tunnelling isn't calculated again for any figure in grains, with one isotope or without four-phonon scattering.", "The grains' walls are taken to scatter every phonon.", "The heat capacity and the diffusivity too are the vibrations' alone.", "Wavevectors q are in the reciprocal axes of the conventional cell.", "The remaining notes are on the crystal's structure and ground state.", "A non-collinear magnetic order, of which none was calculated, may be lower.", "r²SCAN can choose the wrong magnetic order, or give one to a crystal that really has none."], "caution": "The crystal's structure or ground state is in some doubt; see the notes after the results.", "values": {"conductivity_W_per_m_K": 23, "conductivity_by_axis_W_per_m_K": {"a": 22, "b": 22, "c": 26}, "isotopically_pure_conductivity_W_per_m_K": 23, "conductivity_in_100_nm_grains_W_per_m_K": 12, "lattice_thermal_diffusivity_mm2_per_s": 9.7, "isochoric_heat_capacity_MJ_per_m3_K": 2.35, "heat_carriers": {"median_free_path_nm": 66, "median_speed_km_per_s": 3.6, "median_lifetime_ps": 16, "percent_of_heat_capacity_that_carries_half_the_heat": 1.7}, "frequency_below_which_heat_is_carried_cm-1": {"50%": 87, "90%": 186}, "percent_of_heat_by_frequency_cm-1": {"0 to 25": 3, "25 to 50": 23, "50 to 75": 13, "75 to 100": 20, "100 to 125": 12, "125 to 150": 8, "150 to 175": 7, "175 to 200": 6, "200 to 225": 4, "over 225": 2}, "percent_of_heat_by_branch": {"1": 35, "2": 16, "3": 34, "4": 5, "5": 5, "6": 3, "7 to 12": 2}, "modes_that_carry_the_most_heat": [{"branch": 3, "at": "q = (1/19, 0, 0)", "equivalent_wavevectors": 6, "frequency_cm-1": 39, "speed_km_per_s": 6.7, "lifetime_ps": 250, "percent_of_heat": 9.0}, {"branch": 3, "at": "q = (0, 0, 1/11)", "equivalent_wavevectors": 2, "frequency_cm-1": 33, "speed_km_per_s": 6.4, "lifetime_ps": 350, "percent_of_heat": 3.8}, {"branch": 1, "at": "q = (1/19, 0, 1/11)", "equivalent_wavevectors": 12, "frequency_cm-1": 26, "speed_km_per_s": 3.3, "lifetime_ps": 240, "percent_of_heat": 3.6}, {"branch": 1, "at": "q = (1/19, 0, 0)", "equivalent_wavevectors": 6, "frequency_cm-1": 16, "speed_km_per_s": 2.7, "lifetime_ps": 430, "percent_of_heat": 2.6}, {"branch": 3, "at": "q = (1/19, 1/19, 0)", "equivalent_wavevectors": 6, "frequency_cm-1": 66, "speed_km_per_s": 6.2, "lifetime_ps": 89, "percent_of_heat": 2.0}, {"branch": 3, "at": "q = (2/19, 0, 0)", "equivalent_wavevectors": 6, "frequency_cm-1": 77, "speed_km_per_s": 6.2, "lifetime_ps": 89, "percent_of_heat": 1.9}, {"branch": 3, "at": "q = (2/19, 1/19, 0)", "equivalent_wavevectors": 12, "frequency_cm-1": 98, "speed_km_per_s": 5.5, "lifetime_ps": 51, "percent_of_heat": 1.6}, {"branch": 3, "at": "q = (0, 0, 2/11)", "equivalent_wavevectors": 2, "frequency_cm-1": 66, "speed_km_per_s": 6.2, "lifetime_ps": 170, "percent_of_heat": 1.2}], "heat_capacity_weighted_anharmonic_linewidth_percent_of_frequency": 0.88, "cubic_forces_at_classical_thermal_displacements_percent_of_harmonic": 16, "four_phonon_percent_of_heat_carrying_phonons_scattering": 7, "tunnelling_percent_of_conductivity": 1}, "structure": {"cell": {"a": 3.518, "c": 5.848}, "sites": [["V", "2a", 0, 0, 0], ["S", "2c", "1/3", "2/3", 0.25]], "relaxed_in": "r²SCAN", "starting_structure": "a calculated one from the Materials Project"}, "ground_state": {"method": "r²SCAN", "program": "dft", "energy_above_hull_meV_per_atom": 0, "magnetic_order": "antiferromagnetic"}, "notes_on_the_results": {"notes": ["The forces are those of the antiferromagnetic state that was calculated, at 0 K. Its spins then have less symmetry than the crystal, so the fit averages the force constants over their domains, and misses the harmonic forces by 9.4%. Heat that the spins carry is left out, and so is their scattering of phonons. That scattering would lower the lattice's part, above all where the spins are disordered. In our test at 300 K, MnF₂, MnO and MnTe, and NiO and Fe₂O₃ with a U, came out at 0.7 to 1.4 times their measured conductivities, but Cr₂O₃ at 3.4 times.", "The conductivity would be 8% higher without four-phonon scattering, and 1% higher in the relaxation-time approximation.", "Our own correction for the longest sound waves, which phono3py's mesh samples poorly, gives 9% of the conductivity.", "A separate calculation of its harmonic spectrum, by frozen waves, found no imaginary mode at its own wavevectors.", "The remaining notes are on the crystal's structure and ground state.", "In its magnetic order, a distortion strains the crystal by up to 1.0% and shifts atoms by up to 0.09 Å, which is averaged out in the structure that is given.", "Without a U, the gap in r²SCAN of a compound with moments on an open d shell can be several times too narrow."]}, "run_times": {"this_property": ["Drawing of randomly displaced supercells: 1 s on 4 vCPUs (AMD EPYC).", "r²SCAN single point, 36 runs (spin-polarised): from 13 s (48 atoms, 2×2×2 k-mesh) to 97 s (80 atoms, 18 k-points) on 16 vCPUs, summing to 22 min.", "PBEsol+U single point, 2 runs (16 atoms, spin-polarised): 7 s (36 k-points) and 27 s (150 k-points) on 4 vCPUs (Intel Xeon 6975P-C).", "PBEsol+U relaxation (16 atoms, 36 k-points, spin-polarised, 5 steps): 11 s on 4 vCPUs (AMD EPYC 9R45).", "PBEsol+U single point with band energies, 3 runs (16 atoms, 150 k-points, spin-polarised): from 15 s (bands at 20 k-points) to 25 s (bands at 74 k-points) on 4 vCPUs, summing to 61 s.", "PBEsol+U DFPT permittivity and Born charges with their ground state (16 atoms, 72 k-points, 8×8×8 k-mesh for the field's response in a reduced basis, spin-polarised): 2.5 min on 16 vCPUs (AMD EPYC).", "phono3py and FourPhonon, phonon Boltzmann transport with three-phonon scattering and randomly sampled four-phonon processes, after a fit of force constants to given forces (4 atoms, 3,971 three-phonon q-points): 4.1 min on 16 vCPUs (AMD EPYC).", "Together these used 7.7 vCPU-hours."]}}